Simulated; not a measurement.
{"formula": "Zr3Al2O", "space_group": "P4_132", "property": "electric field gradients and quadrupole couplings", "method": {"name": "r²SCAN", "program": "dft", "known_error": "In our tests on 74 crystals, 83 quadrupole couplings of various elements lay typically 10% from the measured ones, and within 25% four times in five, though small ones can be far off."}, "notes": ["The gradients are for atoms at rest. Vzz is the tensor's principal value of largest size. A coupling is the size of eQVzz/h, for the isotope's tabulated quadrupole moment Q (Stone, IAEA, INDC(NDS)-0833, 2021)."], "caution": "Some of these results are doubtful; see the notes after them.", "structure": {"cell": {"a": 7.368}, "sites": [["Zr", "12d", 0.125, 0.2055, 0.4555], ["Al", "8c", 0.0722, 0.0722, 0.0722], ["O", "4a", 0.375, 0.375, 0.375]], "relaxed_in": "r²SCAN", "starting_structure": "a calculated one from the Alexandria database"}, "values": {"sites": {"Zr": {"Vzz_1e21_V_per_m2": -7.5, "asymmetry": 0.7, "isotope": "91Zr", "quadrupole_coupling_size_MHz": 31.9, "highest_NQR_line_MHz": 8.86}, "Al": {"Vzz_1e21_V_per_m2": -1.69, "asymmetry": 0.0, "Vzz_axis": "along ⟨111⟩", "isotope": "27Al", "quadrupole_coupling_size_MHz": 5.98, "highest_NQR_line_MHz": 1.79}, "O": {"Vzz_1e21_V_per_m2": 0.82, "asymmetry": 0.0, "isotope": "17O", "quadrupole_coupling_size_MHz": 0.511, "highest_NQR_line_MHz": 0.153}}}, "ground_state": {"method": "r²SCAN", "program": "dft", "energy_above_hull_meV_per_atom": 4, "magnetic_order": "none"}, "notes_on_the_results": {"notes": ["Among the atoms of Al, Vzz lies along 4 different directions.", "By Löwdin's projections, Al's p orbital along the axis of Vzz holds 0.92 electrons, and the two across it 0.78 each on average. These counts move charge from anions to cations, so they compare only between sites with like neighbours, and to about 0.03 electron. In our tests an imbalance of under 0.2 electron followed the gradient poorly.", "At Zr and O, a coarser mesh of k-points may change the gradient by up to a quarter, or by 0.04 × 10²¹ V/m² where it is small."]}, "run_times": {"this_property": ["r²SCAN single point with electric field gradients (24 atoms, 500 k-points): 14 s on 16 vCPUs (AMD EPYC).", "r²SCAN single point with electric field gradients (24 atoms, 256 k-points): 23 s on 4 vCPUs (AMD EPYC).", "r²SCAN single point (24 atoms, 256 k-points): 42 s on 4 vCPUs (AMD EPYC).", "Together these used 8.1 vCPU-minutes."]}}